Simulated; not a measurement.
{"material": "amorphous Sc₀.₇Al₀.₃O₁.₂₉N₀.₁₄ on GaN", "family": "amorphous insulators on GaN and silicon carbide", "design": {"channel": "GaN", "host": "Sc", "guest": "Al", "share": 0.3, "nitrogen": 0.1}, "what": "one cell of amorphous Sc₀.₇Al₀.₃O₁.₂₉N₀.₁₄", "formula": "Al14Sc33N7O60", "method": "Quenched from the melt with the learned potential PET-MAD, which also gave the vibrations, and relaxed with its cell in r²SCAN (our DFT code). The gap with vibrations is from one snapshot, so its difference from the gap at rest is noisy. A gap is at Γ. It passes over one filled level for every 20 anions, and up to as many empty ones that are spread over fewer than ten atoms. The optical permittivity is from r²SCAN in VASP.", "check_against_measurements": {"summary": "Barriers for holes were compared with 18 photoemission values from three groups, mostly of simple oxides on GaN. A change of insulator within one group's values was 0.63 eV off, against 1.03 eV for predicting no change, but among the metal oxides alone it was hardly better than predicting no change. Barriers for electrons failed the same check (1.6 eV off, no better than no change), and oxynitrides, the interface's own dipole and the other properties are unchecked.", "properties": {"barrier for holes": {"bar": "missed, with an error in a change of 0.63 eV, where 0.5 was allowed and predicting no change gives 1.03", "least_change_taken_as_resolved": "0.65 eV"}}, "failed": {"barrier for electrons": "an error in a change of 1.63 eV, against a bar of 0.50 and 1.60 for predicting no change"}}, "known_limit": "Against 12 measured cases on GaN and SiC, ten of this method's conduction edges were within about 0.8 eV, as often high as low. MgO's was about 3 eV too low, and that of an oxide of Al and Ti 1.5 eV too high. So a change in the barrier for electrons between insulators was no better than predicting none.", "caveats": ["By our own rule, a cell is partly crystallised if its cations' strongest Bragg peak is over half a perfect crystal's. Glassy ones have 0.15 to 0.4 of it, and some lie between.", "The hybrid's gaps of these glasses can miss those of real films by about 2 eV either way. Silica's is 9.9 eV against a measured 8.9 (Afanas'ev and Stesmans, 2000), and MgO's barriers on GaN are 2.3 eV for holes and 0.1 for electrons, against a measured 1.2 and 2.8 (Supardan and colleagues, 2019)."], "quench_ps": 14.1, "partly_crystallised": false, "gap_ev": {"r2scan": 3.919, "hse06": 5.041, "dielectric_dependent_pbe0": 5.795, "dielectric_dependent_pbe0_with_vibrations": 5.6}, "cations": {"Al": {"anions_around": 4.071, "median_bond_angstrom": 1.793}, "Sc": {"anions_around": 5.818, "median_bond_angstrom": 2.129}}, "largest_force_left_ev_angstrom": 0.042, "structure_from_learned_potential": {"lattice_angstrom": [[11.152, 0.0, 0.0], [0.0, 11.152, 0.0], [0.0, 0.0, 11.152]], "sites_fractional": [["O", 0.5668, 0.7521, 0.6299], ["O", 0.8953, 0.1993, 0.0207], ["Sc", 0.5613, 0.6075, 0.392], ["Sc", 0.6313, 0.8, 0.1508], ["Al", 0.311, 0.8387, 0.3669], ["O", 0.3883, 0.636, 0.7799], ["O", 0.039, 0.5376, 0.0707], ["Sc", 0.1391, 0.2628, 0.4098], ["Sc", 0.1549, 0.0228, 0.1843], ["O", 0.9587, 0.3747, 0.8822], ["Al", 0.0867, 0.7446, 0.9834], ["N", 0.4339, 0.1746, 0.9223], ["O", 0.8028, 0.0776, 0.4156], ["Al", 0.9074, 0.9926, 0.334], ["Sc", 0.4345, 0.3615, 0.5442], ["Al", 0.3987, 0.4224, 0.2877], ["Sc", 0.7352, 0.0342, 0.7545], ["N", 0.1601, 0.7676, 0.3781], ["Sc", 0.5072, 0.7875, 0.8072], ["O", 0.8204, 0.4938, 0.6738], ["O", 0.0351, 0.516, 0.5196], ["O", 0.2121, 0.1313, 0.3126], ["Sc", 0.0744, 0.241, 0.9748], ["Sc", 0.2186, 0.2301, 0.6835], ["O", 0.475, 0.296, 0.3699], ["O", 0.7082, 0.2074, 0.2138], ["O", 0.1853, 0.4019, 0.9511], ["Al", 0.6189, 0.5008, 0.9115], ["O", 0.3134, 0.0838, 0.7049], ["Sc", 0.0377, 0.9714, 0.7878], ["O", 0.749, 0.846, 0.4989], ["O", 0.5396, 0.2439, 0.6356], ["Sc", 0.5559, 0.0302, 0.9681], ["O", 0.9595, 0.7516, 0.5278], ["O", 0.0192, 0.991, 0.4459], ["Sc", 0.3831, 0.1281, 0.3647], ["Sc", 0.6537, 0.1446, 0.5056], ["N", 0.1394, 0.8884, 0.6494], ["O", 0.1049, 0.5736, 0.7827], ["O", 0.4716, 0.5017, 0.98], ["O", 0.8836, 0.9357, 0.9031], ["O", 0.7065, 0.1256, 0.9083], ["O", 0.7866, 0.1925, 0.6533], ["Al", 0.041, 0.7562, 0.2613], ["Sc", 0.8112, 0.7245, 0.3815], ["O", 0.5593, 0.0446, 0.3777], ["O", 0.8929, 0.9837, 0.6657], ["O", 0.3634, 0.5019, 0.4337], ["N", 0.545, 0.4999, 0.2456], ["Sc", 0.9701, 0.5942, 0.6599], ["Sc", 0.8632, 0.5609, 0.1098], ["Sc", 0.9051, 0.2429, 0.207], ["Sc", 0.4103, 0.6511, 0.5973], ["O", 0.9557, 0.0588, 0.1976], ["Sc", 0.8238, 0.0366, 0.0378], ["O", 0.9089, 0.8452, 0.2843], ["O", 0.3324, 0.33, 0.169], ["O", 0.5452, 0.5149, 0.5841], ["O", 0.3108, 0.9027, 0.221], ["Al", 0.8581, 0.843, 0.6067], ["Al", 0.0522, 0.4982, 0.914], ["O", 0.9488, 0.6239, 0.2815], ["Al", 0.6062, 0.0862, 0.2268], ["O", 0.3155, 0.5535, 0.1961], ["O", 0.2326, 0.6723, 0.9606], ["O", 0.3568, 0.3607, 0.7415], ["O", 0.0768, 0.221, 0.5812], ["O", 0.4588, 0.1232, 0.1798], ["N", 0.2186, 0.1146, 0.0468], ["O", 0.9576, 0.2692, 0.3862], ["Sc", 0.7948, 0.7645, 0.8983], ["O", 0.2951, 0.2499, 0.5113], ["Sc", 0.2884, 0.0486, 0.8888], ["Sc", 0.9457, 0.4567, 0.3776], ["Sc", 0.1905, 0.5824, 0.4381], ["Sc", 0.3194, 0.8052, 0.0666], ["O", 0.1147, 0.1325, 0.8228], ["O", 0.6188, 0.0058, 0.6189], ["Al", 0.3617, 0.2007, 0.079], ["Sc", 0.69, 0.6208, 0.653], ["O", 0.9517, 0.6811, 0.9305], ["Al", 0.2896, 0.9535, 0.6214], ["O", 0.6419, 0.8987, 0.8574], ["Al", 0.4569, 0.5687, 0.1236], ["O", 0.3391, 0.9644, 0.4692], ["O", 0.8318, 0.4192, 0.2344], ["O", 0.4065, 0.9095, 0.9435], ["Al", 0.0828, 0.8528, 0.5007], ["Sc", 0.7906, 0.3123, 0.916], ["O", 0.2339, 0.6501, 0.5953], ["Sc", 0.175, 0.4381, 0.1484], ["O", 0.3691, 0.841, 0.6983], ["N", 0.6603, 0.9772, 0.1176], ["Sc", 0.3216, 0.4986, 0.8709], ["O", 0.7623, 0.7124, 0.0758], ["O", 0.1334, 0.435, 0.3324], ["O", 0.1435, 0.8683, 0.8922], ["O", 0.104, 0.8102, 0.126], ["Sc", 0.9263, 0.1381, 0.5407], ["O", 0.8298, 0.7353, 0.7164], ["O", 0.701, 0.3206, 0.4638], ["O", 0.4767, 0.7231, 0.0946], ["Sc", 0.5731, 0.8812, 0.4937], ["Sc", 0.7038, 0.3574, 0.6439], ["Al", 0.4922, 0.2729, 0.7956], ["O", 0.734, 0.5838, 0.4556], ["O", 0.43, 0.7474, 0.4295], ["O", 0.6428, 0.6444, 0.8415], ["Sc", 0.2201, 0.7393, 0.7585], ["O", 0.6391, 0.7594, 0.321], ["N", 0.6294, 0.3661, 0.8192], ["O", 0.0641, 0.2949, 0.1484], ["O", 0.7453, 0.4659, 0.005], ["Sc", 0.6642, 0.3604, 0.2955]]}, "structure_after_r2scan": {"lattice_angstrom": [[11.15, -0.112, 0.143], [-0.112, 11.006, 0.032], [0.143, 0.032, 11.206]], "sites_fractional": [["O", 0.5531, 0.7528, 0.6414], ["O", 0.8944, 0.205, 0.0296], ["Sc", 0.5511, 0.605, 0.3924], ["Sc", 0.6239, 0.8046, 0.1642], ["Al", 0.3125, 0.8464, 0.3691], ["O", 0.3841, 0.6269, 0.774], ["O", 0.0486, 0.5468, 0.051], ["Sc", 0.1393, 0.2848, 0.4228], ["Sc", 0.1636, 0.0322, 0.1958], ["O", 0.9552, 0.3653, 0.8703], ["Al", 0.0829, 0.7236, 0.9909], ["N", 0.4385, 0.1739, 0.9198], ["O", 0.8054, 0.0599, 0.4175], ["Al", 0.9165, 0.9902, 0.3316], ["Sc", 0.4364, 0.3687, 0.5528], ["Al", 0.3869, 0.4019, 0.2843], ["Sc", 0.7371, 0.0352, 0.7527], ["N", 0.1647, 0.7662, 0.3785], ["Sc", 0.4918, 0.786, 0.8176], ["O", 0.8302, 0.5054, 0.6042], ["O", 0.0504, 0.4844, 0.4886], ["O", 0.2145, 0.1534, 0.3168], ["Sc", 0.0762, 0.2343, 0.9822], ["Sc", 0.2172, 0.2291, 0.692], ["O", 0.4718, 0.3009, 0.3755], ["O", 0.7042, 0.2115, 0.2211], ["O", 0.1835, 0.3946, 0.938], ["Al", 0.6253, 0.5025, 0.9146], ["O", 0.3136, 0.0833, 0.7096], ["Sc", 0.0305, 0.9664, 0.7924], ["O", 0.7436, 0.7854, 0.5317], ["O", 0.5475, 0.2469, 0.631], ["Sc", 0.5525, 0.0266, 0.9669], ["O", 0.9646, 0.7436, 0.5228], ["O", 0.0287, 0.9908, 0.4394], ["Sc", 0.3773, 0.1312, 0.3781], ["Sc", 0.6615, 0.1437, 0.4981], ["N", 0.1305, 0.8883, 0.6512], ["O", 0.0785, 0.5835, 0.7854], ["O", 0.4778, 0.5044, 0.9791], ["O", 0.8694, 0.9446, 0.899], ["O", 0.7071, 0.1295, 0.9085], ["O", 0.7896, 0.1934, 0.6461], ["Al", 0.0467, 0.7508, 0.2645], ["Sc", 0.8118, 0.7136, 0.3757], ["O", 0.5547, 0.0456, 0.3795], ["O", 0.8903, 0.9757, 0.6611], ["O", 0.3783, 0.5259, 0.4664], ["N", 0.5195, 0.5029, 0.2464], ["Sc", 0.9939, 0.5862, 0.6309], ["Sc", 0.8667, 0.5717, 0.109], ["Sc", 0.9066, 0.2472, 0.2136], ["Sc", 0.3975, 0.6583, 0.5992], ["O", 0.9642, 0.0597, 0.1969], ["Sc", 0.8181, 0.0418, 0.0396], ["O", 0.9135, 0.8403, 0.2873], ["O", 0.3433, 0.3516, 0.1364], ["O", 0.5725, 0.514, 0.5803], ["O", 0.3137, 0.9102, 0.2247], ["Al", 0.8663, 0.8264, 0.6159], ["Al", 0.0527, 0.4832, 0.904], ["O", 0.9544, 0.617, 0.2798], ["Al", 0.5973, 0.0918, 0.2273], ["O", 0.2981, 0.6023, 0.1602], ["O", 0.2337, 0.6707, 0.9441], ["O", 0.3656, 0.3594, 0.7429], ["O", 0.0752, 0.2223, 0.5914], ["O", 0.4528, 0.1367, 0.1857], ["N", 0.2202, 0.1199, 0.0502], ["O", 0.9591, 0.2666, 0.3915], ["Sc", 0.7863, 0.7684, 0.9073], ["O", 0.2948, 0.2559, 0.5222], ["Sc", 0.2871, 0.0441, 0.8928], ["Sc", 0.8827, 0.4413, 0.413], ["Sc", 0.201, 0.5807, 0.4321], ["Sc", 0.3102, 0.7843, 0.083], ["O", 0.1148, 0.1268, 0.8314], ["O", 0.6304, 0.0024, 0.6115], ["Al", 0.3666, 0.206, 0.0732], ["Sc", 0.689, 0.6377, 0.6625], ["O", 0.9304, 0.6976, 0.9659], ["Al", 0.2826, 0.9538, 0.627], ["O", 0.6315, 0.9018, 0.8515], ["Al", 0.4503, 0.5735, 0.1199], ["O", 0.3219, 0.9712, 0.4735], ["O", 0.8372, 0.4142, 0.2328], ["O", 0.397, 0.9057, 0.9457], ["Al", 0.0875, 0.853, 0.4992], ["Sc", 0.7893, 0.3097, 0.9196], ["O", 0.2115, 0.6446, 0.5979], ["Sc", 0.1813, 0.448, 0.1394], ["O", 0.3572, 0.8385, 0.7025], ["N", 0.6536, 0.9821, 0.1172], ["Sc", 0.3322, 0.4938, 0.8762], ["O", 0.7462, 0.7097, 0.0913], ["O", 0.2282, 0.4243, 0.3237], ["O", 0.1235, 0.8567, 0.8926], ["O", 0.1154, 0.7968, 0.1284], ["Sc", 0.9316, 0.1313, 0.5413], ["O", 0.8467, 0.7254, 0.7341], ["O", 0.7209, 0.3236, 0.4524], ["O", 0.4838, 0.7285, 0.0869], ["Sc", 0.5838, 0.8727, 0.4962], ["Sc", 0.7055, 0.3638, 0.6359], ["Al", 0.4997, 0.2729, 0.7924], ["O", 0.7265, 0.5528, 0.3802], ["O", 0.4297, 0.7611, 0.4342], ["O", 0.6423, 0.6483, 0.8442], ["Sc", 0.2064, 0.7375, 0.765], ["O", 0.6407, 0.7719, 0.3371], ["N", 0.6381, 0.3726, 0.8141], ["O", 0.0661, 0.3097, 0.1503], ["O", 0.7468, 0.4666, 0.0086], ["Sc", 0.6619, 0.3767, 0.2872]]}, "run_times": ["r²SCAN and HSE06 on the channel's crystal in our DFT code (4 atoms): 11 s on 16 vCPUs (Intel Xeon).", "melt, quench and vibrations of the glass with PET-MAD, 6 runs (114 atoms): 1,691 to 1,789 s each on 4 vCPUs (AMD EPYC).", "r²SCAN relaxation of the glass in our DFT code, 6 runs (114 atoms): 129 to 417 s each on 16 vCPUs (AMD EPYC, Intel Xeon).", "levels of the glass in our DFT code, once with HSE06 and twice with dielectric-dependent PBE0, 6 runs (114 atoms): 328 to 854 s each on 16 vCPUs (Intel Xeon).", "melt and quench of the insulator on the channel with PET-MAD, 10 runs (298 atoms): 1,222 to 1,636 s each on 16 vCPUs (AMD EPYC).", "r²SCAN relaxation of the stack in our DFT code, 10 runs (388 atoms): 391 to 785 s each on 16 vCPUs (AMD EPYC, Intel Xeon)."]}